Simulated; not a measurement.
{"formula": "TiSe", "space_group": "P6_3/mmc", "property": "phonon spectrum", "method": {"name": "harmonic phonons by finite displacements in r²SCAN", "program": "Our DFT code for the forces and phonopy 4.13 for the interpolation, with our own scripts for the force constants and sums", "known_error": "In our tests of r²SCAN, 11 of 136 crystals with a measured structure had an imaginary mode, and in 7 crystals whose lowest mode was at 20i to 73i cm⁻¹, VASP's lay within 9 cm⁻¹ of it."}, "notes": ["Those differ slightly, which adds to the error of any difference between the runs, and can by itself fail a check.", "The force constants are from frozen waves at 12 distinct wavevectors, on a superlattice that is at least 14 Å across.", "Its magnetic state has less symmetry than its space group, as has any distortion that comes with it, which can split modes, and where it makes two kinds of one named point, the softer is listed.", "The electrons are smeared by 0.15 eV, which weakens any anomaly that comes from the Fermi surface.", "The zone's boundary is listed only where a wave doubles the cell.", "The k-points can move a metal's low modes far: in our tests a denser mesh raised one by half in one metal, and made a large imaginary one real in another.", "The spectrum is that of this magnetic state, and weak moments that the real metal lacks could hide an instability.", "The dispersion's lines are in the reciprocal axes of the conventional cell, and run from Γ up to the wave that doubles the primitive cell. A point with * is interpolated, which is least sure for the lowest branches, and can make a real mode imaginary. The moments make some equivalent directions unlike. Each line is only one of those, and its indices don't say which.", "A negative frequency is an imaginary one.", "The remaining notes are on the crystal's structure and ground state.", "A real form can lie above another if it is made at high pressure or temperature. DFT can also misrank two forms, as r²SCAN puts rutile above anatase, and hcp Co above bcc.", "A non-collinear magnetic order, of which none was calculated, may be lower.", "Without a U, r²SCAN can turn an insulating sulfide or selenide with moments into a metal, as r²SCAN did GaV₄S₈ in our tests, though most such metals had no gap in HSE06 either."], "caution": "Some of these results are doubtful; see the notes after them.", "values": {"has_imaginary_modes": true, "most_imaginary_frequency_cm-1": -48, "most_imaginary_at": "M", "highest_frequency_cm-1": 287, "optical_frequencies_at_gamma_cm-1": [163, 168, 193, 205, 207, 232, 242, 249, 278], "frequencies_at_zone_boundary_cm-1": {"M": [-48, 107, 146, 166, 171, 171, 197, 200, 210, 221, 227, 287], "L": [79, 79, 133, 133, 167, 167, 204, 204, 216, 216, 260, 260], "A": [101, 101, 103, 103, 137, 137, 231, 231, 240, 240, 260, 260]}, "dispersion_cm-1": {"(ζ, 0, 0)": {"ζ = 0": [0, 0, 0, 163, 168, 193, 205, 207, 232, 242, 249, 278], "ζ = 1/8*": [40, 56, 66, 166, 169, 169, 206, 216, 235, 242, 247, 276], "ζ = 1/4*": [72, 102, 119, 135, 169, 171, 205, 219, 231, 240, 243, 275], "ζ = 3/8*": [77, 93, 146, 154, 172, 173, 204, 211, 216, 237, 238, 276], "ζ = 1/2": [48, 99, 146, 173, 177, 180, 196, 206, 206, 235, 236, 278]}, "(ζ, ζ, 0)": {"ζ = 0": [0, 0, 0, 163, 168, 193, 205, 207, 232, 242, 249, 278], "ζ = 1/6*": [92, 112, 120, 120, 164, 177, 196, 218, 224, 234, 239, 278], "ζ = 1/4*": [83, 127, 141, 144, 153, 193, 197, 206, 211, 229, 231, 278], "ζ = 1/3*": [105, 122, 143, 146, 147, 196, 203, 210, 212, 220, 223, 275], "ζ = 1/2": [48, 99, 146, 173, 177, 180, 196, 206, 206, 235, 236, 278]}, "(0, 0, ζ)": {"ζ = 0": [0, 0, 0, 163, 168, 193, 205, 207, 232, 242, 249, 278], "ζ = 1/8*": [26, 27, 38, 157, 161, 190, 209, 212, 233, 244, 249, 276], "ζ = 1/4*": [52, 54, 74, 142, 145, 179, 217, 223, 234, 248, 248, 272], "ζ = 3/8*": [77, 79, 107, 123, 126, 161, 225, 233, 233, 245, 253, 266], "ζ = 1/2": [101, 101, 103, 103, 137, 137, 231, 231, 240, 240, 260, 260]}}, "density_of_states": {"bin_width_cm-1": 20, "percent_of_modes": [0, 0, 1, 3, 7, 7, 7, 9, 11, 9, 15, 16, 7, 7, 0], "percent_imaginary": 0.1}, "mean_frequency_cm-1": null, "zero_point_energy_meV_per_atom": null, "vibrational_entropy_J_per_K_mol_atoms": null, "isochoric_heat_capacity_J_per_K_mol_atoms": null}, "structure": {"cell": {"a": 3.549, "c": 6.62}, "sites": [["Ti", "2a", 0, 0, 0], ["Se", "2c", "1/3", "2/3", 0.25]], "relaxed_in": "r²SCAN", "starting_structure": "a measured one from the Crystallography Open Database"}, "ground_state": {"method": "r²SCAN", "program": "our DFT code", "energy_above_hull_meV_per_atom": 34, "magnetic_order": "antiferromagnetic"}, "notes_on_the_results": {"notes": ["The imaginary modes weren't calculated again with more k-points, although too few can make one where the bands are steep.", "There are imaginary modes at 1 of the 12 wavevectors that were calculated. The lowest calculated mode is 48i cm⁻¹ at M. It has 70% of its kinetic energy on Ti and 30% on Se. Ti moves furthest. So in r²SCAN the crystal would distort at 0 K, but that functional can invent such a mode in a magnetic metal. In our test it gave a stable ferromagnet (hcp Co) a mode of about 250i cm⁻¹ in two codes, where PBEsol has a real one at 266 cm⁻¹.", "The sums over the modes don't count as values, since they need every mode to be real. With every imaginary mode, which is 0.1% of all, taken as a real one of the same size, the sums over the zone give a mean frequency of 181 cm⁻¹, a zero-point energy of 33.7 meV per atom, and at 298 K an entropy of 30.8 and a heat capacity of 23.3 J/(K·mol of atoms).", "The forces are those of its calculated antiferromagnetic order at 0 K.", "The remaining notes are on the crystal's structure and ground state.", "Its volume ends 6% larger and its cell's c ends 6% longer than in the measured structure from which it began, which is beyond the usual error.", "The crystal lies 34 meV per atom above another structure of this formula, one built by analogy with a form of TiS, in space group P-6m2.", "Only some starts reach its moments, and DFT often gives such a metal moments that the real one lacks, so this one's may not be real.", "In its magnetic order, a distortion strains the crystal by up to 0.4%, which is averaged out in the structure that is given."]}, "run_times": {"this_property": ["Our DFT code, r²SCAN single point, 30 runs (spin-polarised): from 16 s (8 atoms, 1,024 k-points) to 5.8 min (16 atoms, 512 k-points) on 16 vCPUs, summing to 66 min.", "Our DFT code, r²SCAN single point, 13 runs (32 atoms, 256 k-points, spin-polarised): 33 to 47 min each on 16 vCPUs (AMD EPYC), summing to 8.1 h.", "phonopy, phonon spectrum and thermal properties from given force constants (4 atoms): 2 s on 4 vCPUs (Intel Xeon).", "phonopy, phonon density of states from given force constants (4 atoms): 2 s on 4 vCPUs (Intel Xeon).", "phonopy, phonon dispersion from given force constants (4 atoms): 2 s on 4 vCPUs (Intel Xeon).", "Together these used 148 vCPU-hours."]}}